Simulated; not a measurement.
{"fragment": "BBB", "formula": "B3", "face": "PtSi(011)", "about": "Part of a survey of atoms and small clusters of C, B, Si and P, some with N or O, which a precursor or co-reactant might leave in the thermal atomic layer deposition of PtSi on itself. The slab was cut from the crystal at rev-vdW-DF2's lattice (a = 5.657, b = 3.626, c = 5.967 Å), and is 8.2 Å thick, with its lowest 50% of atoms held and Si outermost. In rev-vdW-DF2 it had the lowest surface energy of 37 endings of 9 low-index faces that aren't polar, each in its smallest cell, at chemical potentials midway between those of the film's equilibria with its two neighbouring solids. In rev-vdW-DF2's tests of this slab with Cl, CO and an adatom, a finer k-mesh than the energies' moved an energy of adsorption by up to 0.02 eV (1.4%), and more held layers by 0.11 eV (9.7%), where the percentages are of those energies' mean size.", "method": "Plane-wave PAW DFT. rev-vdW-DF2 made the structures and vibrations, from starts that learned potentials proposed, and r²SCAN+rVV10, optB88-vdW and RPBE are single points on those structures. optB88-vdW is close kin to rev-vdW-DF2, so their agreement shows little, and RPBE has no dispersion, so it binds large fragments too weakly. A star marks what is adsorbed. Each fragment is alone in its cell on a clean face, where a film that grows is crowded and rough. Energies are electronic, with no zero-point energy unless they say so. The slab is Pt48Si48, with its lowest 48 atoms held, in a cell of 1.58 nm² by 22.5 Å, with a dipole correction. Its k-mesh is 2×2 shifted for structures and 2×2 shifted for energies, which are extrapolated from a Gaussian smearing of 0.2 eV. Each energy had a search for lower electronic states. rev-vdW-DF2's also tested for a magnet, and the other methods have spin only where it found one. Free molecules and solids were relaxed in rev-vdW-DF2 too, in cells and meshes of their own, and each method has one cutoff for them and the slab. Atoms count as bonded within 1.22 times the sum of their covalent radii plus 0.1 Å, and hollows of different stacking aren't told apart. Wavenumbers are with the slab held still, so by the reduced mass the stretch of a bond to one of its atoms is too low, by up to about half where that atom is much the lighter.", "search": "The learned potential PET-MAD relaxed 112 starts, which were made by docking it at random sites. It then tried 64 changes to the lowest. Another learned potential relaxed 144 more starts. DFT relaxed 5 of the proposed structures.", "known_errors": ["Against 9 binding energies of H, O and small molecules on Ru, Rh and Ir, derived from measurements, the mean absolute error was 0.33 eV (29% of the mean size) in rev-vdW-DF2, 0.49 (43%) in r²SCAN+rVV10, 0.33 (29%) in optB88-vdW and 0.29 (25%) in RPBE. In rev-vdW-DF2, all of them were too strong. RPBE's error is mostly that of NH₃ and two alkanes, which it binds too weakly or not at all. In rev-vdW-DF2, 7 differences between them of over 0.2 eV (0.61 on average) were 25% off, and 100% had the right sign. So rev-vdW-DF2 missed our pass mark (0.2 eV and 25%, with differences under 50% off and 85% right in sign). Trends between faces are barely tested. No measured case had a halogen, a precursor or a large ligand, or was on Mo or a compound.", "No measured case had B, Si, P, a bare cluster or a C–C scission, and the error in an energy of formation grows with each atom.", "A random 75 early fragments were searched again, about three times as hard and from another seed. In rev-vdW-DF2 that found a state over 0.1 eV lower (3% of a mean formation energy) in 6 of them, by at most 0.8 eV. The larger ones among them had had about 50 to 65 starts on PET-MAD, where later ones have 112."], "first_starts_that_became_something_else_on_PET-MAD": {"cyclo[BBB]*": 17}, "formation_energy_eV": {"reaction": "3 BH3(g) → BBB* + 4.5 H2(g)", "rev-vdW-DF2": -0.63, "r²SCAN+rVV10": -0.48, "optB88-vdW": -0.35, "RPBE": 0.13, "range": "0.76 eV, 191% of their mean size (0.28 eV without RPBE)", "signs": "differ, but only by RPBE's"}, "formation_energy_per_atom_eV": {"rev-vdW-DF2": -0.21, "r²SCAN+rVV10": -0.16, "optB88-vdW": -0.12, "RPBE": 0.04}, "in_rev-vdW-DF2": {"bonded": "B to 2 Pt and 2 Si; B to 2 Pt; B to 2 Pt and 1 Si", "bonds_to_the_slab_Å": {"B1–Si(s)": [1.92, 2.35], "B1–Pt(s)": [2.34, 2.39], "B2–Pt(s)": [2.41, 2.52], "B3–Si(s)": [1.9], "B3–Pt(s)": [2.3, 2.33]}, "own_bonds_Å": {"B1–B2": 1.59, "B2–B3": 1.55}, "bader_charge_e": -1.23, "bader_charges_e": {"B1": -0.53, "B2": -0.1, "B3": -0.6}, "work_function_eV": {"clean": 5.07, "with_it": 5.02}, "d_band_centre_of_the_bonded_atoms_when_clean_eV": -3.4, "largest_move_of_a_slab_atom_Å": 0.73, "wavenumbers_cm-1": "234 274 283 300 357 393 538 1002 1396", "poses_and_their_eV_above_it_on_the_structures_mesh": [["B to 2 Pt and 2 Si; B to 2 Pt; B to 2 Pt and 1 Si", 0.0], ["B to 2 Pt; B to 1 Pt and 1 Si; B to 2 Pt and 2 Si", 0.17], ["B to 2 Pt and 2 Si; B to 2 Pt; B to 1 Pt and 2 Si", 0.18], ["B to 1 Pt and 1 Si; B to 2 Pt and 1 Si; B to 2 Pt and 2 Si", 0.2], ["B to 1 Pt and 2 Si (×2); B to 1 Si", 0.41]], "structure_Å": "B1 0.00 0.00 0.24; B2 1.24 -0.88 0.72; B3 2.52 -1.74 0.82; Si(s) 0.62 -0.50 -1.98; Pt(s) 0.80 1.75 -1.09; Pt(s) -1.28 -1.66 -0.92; Si(s) -1.68 0.92 0.39; Pt(s) 1.47 -2.68 -1.04; Pt(s) 2.95 -0.20 -0.84; Si(s) 4.11 -2.60 0.22"}, "run_times": ["a search for a fragment's poses with the learned potential PET-MAD (99 atoms): 561 s on 16 vCPUs (Intel Xeon).", "relaxations with a learned potential, and not DFT (99 atoms): 15 s on one shared H100.", "rev-vdW-DF2 relaxation of a slab, 6 runs (96 to 99 atoms): 43 to 360 s each on 16 vCPUs (AMD EPYC, Intel Xeon).", "rev-vdW-DF2 single point on a slab, with a search for lower electronic states, 3 runs (96 to 99 atoms): 43 to 395 s each on 16 vCPUs (AMD EPYC).", "r²SCAN+rVV10 single point on a slab, with a search for lower electronic states, 2 runs (96 to 99 atoms): 204 to 402 s each on 16 vCPUs (AMD EPYC, Intel Xeon).", "optB88-vdW single point on a slab, with a search for lower electronic states, 2 runs (96 to 99 atoms): 35 to 54 s each on 16 vCPUs (AMD EPYC).", "RPBE single point on a slab, with a search for lower electronic states, 2 runs (96 to 99 atoms): 36 to 47 s each on 16 vCPUs (AMD EPYC, Intel Xeon).", "rev-vdW-DF2 force constants of an adsorbate by finite differences in the DFT code (99 atoms): 378 s on 16 vCPUs (AMD EPYC)."]}